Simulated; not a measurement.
{"property": "adsorption energy beyond DFT", "adsorbate": "AlMe2Cl", "adsorbate_name": "chlorodimethylaluminium", "adsorbate_formula": "C2H6AlCl", "surface": "amorphous SiO₂ with 4.1 OH per nm²", "series": ["Adsorption of the methylaluminium chlorides on amorphous SiO₂ with 4.1 OH per nm², changing the number of Cl", "Adsorption of compounds of Al on amorphous SiO₂ with 4.1 OH per nm², changing the ligands", "Adsorption of AlMe2Cl on hydroxylated amorphous oxides, changing the oxide", "Adsorption of AlMe2Cl on hydroxylated SiO₂, changing its form and face", "Adsorption of AlMe2Cl on the metals, nitrides and oxides that meet in selective deposition, changing the surface", "Adsorption of AlMe2Cl on amorphous SiO₂, changing how the surface is ended"], "definition": "The energy of the slab with one adsorbate, less those of the relaxed clean slab and the free adsorbate, so that a negative one means binding. It has no zero-point, thermal or spin–orbit term.", "slab": "The slab was cut from a glass that the learned potential PET-MAD-S 1.6 quenched from the melt, and that r²SCAN+rVV10 relaxed to zero stress. Its lower part is held, and the cut bonds there are capped with H or OH. That potential chose which silanols to condense, and annealed the top, and r²SCAN+rVV10 then chose among several forms. Its cell has 60 O, 29 Si and 12 H, and one adsorbate on one side, which is 0.69 per nm².", "structures": "A value beyond DFT is from single points on r²SCAN+rVV10's lattice and structures, and not at its own minimum. The structure with the adsorbate is the lowest found in which it stays whole, from poses that learned potentials proposed. Its Al is bonded to 1 O of the surface. It accepts 1 hydrogen bond.", "methods": {"RPA": "Exact exchange and the RPA's correlation on PBEsol's orbitals, with PAW, cutoffs of 570 eV for the orbitals and 200 eV for the response, and the DFT code's own corrections for that cutoff and for the mesh. It takes the whole slab, without spin, in a cell 26 Å high, with the Γ point, and the free adsorbate in a box. rSE adds renormalised single excitations.", "CCSD(T)-corrected": "The slab's value in RPA+rSE, plus CCSD(T)'s less RPA+rSE's on the slab's atoms that lie round the adsorbate, which are cut alike from the clean slab. With H on their 11 cut bonds they make a cluster of 2 separate pieces, H10O10Si5 and H6O3Si2. CCSD(T) is MP2, extrapolated from triple- and quadruple-zeta sets with half of the counterpoise correction, plus its difference from MP2 in the smaller set, with frozen cores, frozen natural orbitals and a tolerance of 1 meV. The sets are correlation-consistent, with diffuse functions on Cl and O. The cluster's RPA is extrapolated like its MP2, and its functionals take the larger set.", "the functionals": "Plane-wave PAW DFT, with a dipole correction and Gaussian smearing of 0.01 eV, extrapolated to none. r²SCAN+rVV10 relaxed the slabs at a cutoff of 570 eV with the Γ point. rev-vdW-DF2, RPBE-D3, HSE06-D3 and ωB97M-V are self-consistent single points on those structures, at 510 eV (570 for ωB97M-V). D3 is the dftd3 library's, with zero damping for RPBE and Becke–Johnson damping for HSE06. The free adsorbate is in a box, at Γ, relaxed from a conformer that the learned potential OrbMol chose. The DFT code's cutoffs are the middle of a smooth edge, and its single points have its search for lower electronic states. The slab's runs have no spin, and that with the adsorbate was tested for a magnetic state."}, "known_errors": {"beyond DFT": "This sort of face and adsorbate is unchecked against measurements. Against 14 measured energies of small molecules on hydroxylated silica, CCSD(T)-corrected erred by 0.43 eV (79%) on average, nearly all by binding too strongly, which missed our marks; r²SCAN+rVV10 erred by 0.51 eV (95%) in the same cases. All but one set a powder against the best site of one patch of glass, which is a hollow or a strained Si. In tests of convergence alone, a finer mesh or a higher response cutoff moved the RPA by 0.01 eV (1%) on average. A larger cluster moved the corrected value by 0.01 eV (1%). It also keeps the difference between RPA+rSE in plane waves and in Gaussians, which was 0.02 eV (2%) on average and 0.09 eV at most.", "the functionals": "Against 14 measured energies of small molecules on hydroxylated silica, r²SCAN+rVV10 failed our check. It missed them by 0.51 eV on average (95% of their mean), mostly binding too strongly, and changes between like cases by 0.30 eV (326%). The other methods' errors in the energies were 83% in rev-vdW-DF2, 78% in RPBE-D3, 101% in HSE06-D3 and 93% in ωB97M-V. All but one of those cases set a powder against the best site of a small patch of glass, which has deep hollows and strained Si. They leave out additions across a Si–O bond, by a rule made after the first results. On quartz, the one crystal, r²SCAN+rVV10's error was 5%. None of those adsorbates had Al or Cl. In 76 adsorptions of molecules on silicon and, less often, its oxide and nitride, mostly weak ones, the mean differences from our values corrected to CCSD(T) were 8% (0.05 eV) for r²SCAN+rVV10, 10% for rev-vdW-DF2, 12% for ωB97M-V, 15% for RPBE-D3 and 17% for HSE06-D3. In 70 random cases, two searches that were at least as thorough as this one differed by over 0.05 eV in five (by up to 1.2 eV, or about 50%), and in a sixth only one of them found a minimum with the molecule whole. So a lower structure is missed in a few per cent or more. In 25 cases, 1.3 to 2 times the area moved the energy by 0.02 eV on average (1%), and 0.19 at most. In 27 cases on nine crystalline faces, a slab half as thick again moved it by 0.01 eV on average (1%) and 0.08 at most, but on rutile TiO₂(110) the thickness moved it by up to 0.3 eV (12%). "}, "notes": ["This is one patch of 1.5 nm² of one glass, whose sites differ from each other and from other patches'. It has strained small rings, and hollows about 5 Å deep.", "The energies count from a single molecule, but its vapour can be largely dimers or larger clusters, from which it would bind less strongly.", "The energies here count from a higher, metastable form."], "adsorption_energy_eV": {"CCSD(T)-corrected": -1.45, "RPA+rSE": -1.46, "RPA": -1.34, "r²SCAN+rVV10": -1.57, "rev-vdW-DF2": -1.37, "RPBE-D3": -1.27, "HSE06-D3": -1.54, "ωB97M-V": -1.5}, "agreement": "All the methods agree on the sign.", "by_how_much_each_binds_more_than_that_CCSD(T)_value_percent": {"RPA+rSE": 1, "RPA": -8, "r²SCAN+rVV10": 8, "rev-vdW-DF2": -6, "RPBE-D3": -12, "HSE06-D3": 6, "ωB97M-V": 3}, "parts_of_RPA+rSE_eV": {"without_correlation": -0.64, "RPA_correlation": -0.7, "single_excitations": -0.12}, "the_cluster": {"adsorption_energy_on_it_alone_eV": {"r²SCAN+rVV10": -1.54, "ωB97M-V": -1.46, "Hartree–Fock": -0.78, "MP2": -1.44, "RPA": -1.29, "RPA+rSE": -1.43, "CCSD(T)": -1.42}, "the_slab's_CCSD(T)_value_with_r²SCAN+rVV10_in_place_of_RPA+rSE_eV": -1.45, "whole_counterpoise_correction_of_extrapolated_MP2_eV": 0.021, "largest_T1_diagnostic": 0.012, "structure": {"about": "In Å, with z along the outward normal. The cluster's last 11 H are its caps.", "adsorbate": ["Al 0.00 0.00 0.00", "C -0.26 -1.93 0.14", "H 0.34 -2.51 -0.57", "H -1.31 -2.21 0.00", "H 0.02 -2.27 1.14", "C -0.92 1.35 1.06", "H -2.00 1.19 1.08", "H -0.74 2.36 0.68", "H -0.58 1.35 2.10", "Cl 2.16 0.52 -0.19"], "cluster": ["O 1.21 0.78 -6.15", "Si 2.62 -0.05 -6.00", "Si -0.23 0.05 -5.94", "O -0.71 0.38 -4.42", "O 2.89 -0.59 -4.52", "O 2.72 -3.23 -4.06", "Si -1.70 -3.17 -3.54", "O 1.85 4.77 -3.20", "Si 2.49 -1.73 -3.43", "Si 0.40 4.03 -3.22", "Si -0.44 -0.57 -3.12", "O -3.09 -3.75 -2.98", "O -1.61 -1.66 -2.99", "O 0.92 -1.45 -3.13", "Si 3.35 4.22 -3.08", "O -0.53 -4.18 -3.05", "H 0.37 -4.02 -3.37", "O 3.38 -1.66 -2.11", "H 3.12 -1.03 -1.42", "O 0.53 2.65 -2.35", "H 1.42 2.51 -1.96", "O -0.49 0.43 -1.82", "H -0.21 1.38 -2.05", "O 3.25 2.94 -2.09", "H 3.95 2.62 -1.52", "H 2.51 -1.20 -6.93", "H 3.79 0.79 -6.34", "H -1.22 0.22 -7.03", "H 0.08 -1.41 -5.89", "H 3.34 -3.61 -4.69", "H -1.78 -3.13 -5.02", "H 0.11 3.67 -4.63", "H -0.66 4.87 -2.59", "H -3.81 -4.00 -3.57", "H 3.82 3.80 -4.43", "H 4.26 5.27 -2.55"]}}, "run_times": ["r²SCAN+rVV10 and ωB97M-V on capped clusters or the free adsorbate, in a quadruple-zeta basis, in the DFT code (46 atoms): 11 s on one H100.", "r²SCAN+rVV10 and ωB97M-V on capped clusters or the free adsorbate, in a quadruple-zeta basis, in the DFT code (10 atoms): 6 s on 16 vCPUs (AMD EPYC).", "MP2 on capped clusters or the adsorbate, in triple- and quadruple-zeta bases, in the DFT code (46 atoms): 143 s on one H200.", "MP2 on capped clusters or the adsorbate, in triple- and quadruple-zeta bases, in the DFT code (10 atoms): 7 s on 16 vCPUs (AMD EPYC).", "the RPA on PBEsol's orbitals, for capped clusters or the adsorbate, in triple- and quadruple-zeta bases, in the DFT code (46 atoms): 152 s on one H200.", "the RPA on PBEsol's orbitals, for capped clusters or the adsorbate, in triple- and quadruple-zeta bases, in the DFT code (10 atoms): 7 s on 16 vCPUs (AMD EPYC).", "CCSD(T) on capped clusters or the free adsorbate, in a triple-zeta basis, in the DFT code (46 atoms): 40 s on one H100.", "CCSD(T) on capped clusters or the free adsorbate, in a triple-zeta basis, in the DFT code (10 atoms): 6 s on 16 vCPUs (AMD EPYC).", "the RPA on PBEsol's orbitals, in the DFT code (111 atoms): 105 s on one H100.", "the RPA on PBEsol's orbitals, in the DFT code (101 atoms): 82 s on one H200.", "the RPA on PBEsol's orbitals, for the free adsorbate, in the DFT code (10 atoms): 28 s on one H100."]}